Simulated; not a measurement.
{"formula": "Si", "space_group": "Fd-3m", "property": "elastic stiffness", "method": {"name": "r²SCAN, from the stresses under strains of about 1% with the atoms relaxed, at 0 K", "program": "dft", "known_error": "In our tests of r²SCAN on semiconductors and insulators without moments, the bulk modulus was typically 6% from the measured one (167 crystals), and the shear modulus 4%, mostly too high (57)."}, "notes": ["The constants are the independent ones, in Voigt's notation.", "The first three moduli are a polycrystal's, as Hill's means of Reuss's and Voigt's bounds, and they give the sound speeds and the Debye temperature. The hydrostatic bulk modulus is a single crystal's, in the limit of zero pressure. The minimum conductivity is Cahill's estimate of what vibrations alone would carry in the same solid fully disordered, at high temperature, and isn't the crystal's.", "An elastically stable crystal can still have unstable vibrations.", "The remaining notes are on the crystal's structure and ground state.", "A crystal with this formula and space group has been made, but this one began from another, predicted structure, and needn't have the same arrangement of atoms.", "The gap in r²SCAN is typically 20 to 30% too narrow, by our tests."], "structure": {"origin_choice": 2, "cell": {"a": 14.684}, "sites": [["Si", "8a", 0.125, 0.125, 0.125], ["Si", "32e", 0.217, 0.217, 0.217], ["Si", "96g", 0.0675, 0.0675, 0.3705]], "relaxed_in": "r²SCAN", "starting_structure": "a calculated one from the Open Quantum Materials Database"}, "values": {"bulk_modulus_GPa": 82.6, "shear_modulus_GPa": 50.0, "young_modulus_GPa": 125, "poisson_ratio": 0.25, "elastically_stable": true, "elastic_constants_GPa": {"C11": 150, "C12": 48.9, "C44": 49.6}, "density_g_per_cm3": 2.0, "hydrostatic_bulk_modulus_GPa": 82.6, "bulk_modulus_bounds_GPa": [82.6, 82.6], "shear_modulus_bounds_GPa": [49.9, 50.0], "universal_anisotropy_index": 0.0, "bulk_over_shear_modulus": 1.65, "young_moduli_along_x_y_z_GPa": [126, 126, 126], "linear_compressibilities_along_x_y_z_per_TPa": [4.04, 4.04, 4.04], "longitudinal_sound_speed_km_per_s": 8.63, "transverse_sound_speed_km_per_s": 4.99, "mean_sound_speed_km_per_s": 5.54, "debye_temperature_K": 578, "minimum_lattice_thermal_conductivity_W_per_m_K": 1.3}, "measured": ["Measured on Si (phase not stated): Debye temperature 647 K (elastic-limit (low-temperature) value, semiconducting phase).", "Measured on Si (diamond, Fd-3m): Debye temperature 640 K (300 K).", "Measured on Si (diamond, Fd-3m): Poisson's ratio 0.22 (single crystal).", "Measured on Si (cubic, Fd-3m): Poisson's ratio 0.28.", "Measured on Si (phase not stated): Poisson's ratio 0.22 (isotropic average).", "Measured on Si (phase not stated): Young's modulus 165 GPa (melt-infiltrated phase in composite matrix, nanoindentation).", "Measured on Si (diamond, Fd-3m): Young's modulus 160 GPa.", "Measured on Si (diamond, Fd-3m): bulk modulus 98 GPa.", "Measured on Si (phase not stated): bulk modulus 99.2 GPa (single crystal, 77.2 K, from single-crystal elastic constants).", "Measured on Si (diamond, Fd-3m): bulk modulus 98.8 GPa.", "Measured on Si (diamond, Fd-3m): density 2.329 g/cm³ (300 K).", "Measured on Si (diamond type, Fd-3m): density 2.33 g/cm³.", "Measured on Si (diamond, Fd-3m): density 2.34 g/cm³ (theoretical (fully dense)).", "Measured on Si (cubic, Fd-3m): longitudinal speed of sound 9 km/s.", "Measured on Si (diamond, Fd-3m): shear modulus 67 GPa (298 K, in the (111) plane).", "Measured on Si (diamond cubic, Fd-3m): shear modulus 63.7 GPa (300 K, square root of c44(c11-c12)/2 from single-crystal constants).", "Measured on Si (cubic, Fd-3m): transverse speed of sound 5.344 km/s (0 K).", "Measured on Si (cubic, Fd-3m): transverse speed of sound 5.3 km/s."], "ground_state": {"method": "r²SCAN", "program": "dft", "energy_above_hull_meV_per_atom": 82, "magnetic_order": "none"}, "notes_on_the_results": {"notes": ["The remaining notes are on the crystal's structure and ground state.", "Another structure of this formula, a measured one (COD 4104917) in space group Fd-3m too but with its atoms arranged differently, lies 82 meV per atom below the crystal."]}, "run_times": {"this_property": ["r²SCAN relaxation in a fixed cell for the elastic constants, 3 runs (34 atoms, 3×3×3 k-mesh): from 7 s (1 step) to 24 s (4 steps) on 16 vCPUs (AMD EPYC), summing to 47 s."]}}